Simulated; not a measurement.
{"formula": "FeSe", "space_group": "P4/nmm", "property": "magnetic ground state among collinear orders", "method": {"name": "r²SCAN+rVV10", "program": "dft", "known_error": "On insulators without a U in our tests, it told rightly whether a magnet has a net moment or is an antiferromagnet in 124 of 135, missed measured ordered moments by 0.4 μB on average, and gave an order to 9 of 22 that really have none."}, "notes": ["The moments are spins alone, and a site's is that within a sphere whose radius is about 0.4 of its atom's shortest bond.", "In square sheets of Fe in tetrahedra, r²SCAN gives moments that are too large, and often a gap. Real crystals with such sheets are mostly metals, with smaller moments or, as in FeSe and LiFeAs, no magnetic order."], "caution": "Some of these results are doubtful; see the notes after them.", "values": {"magnetic_order": "antiferromagnetic", "kind_of_order_is_decided_in_this_method": true, "net_moment_μB_per_formula_unit": 0.0, "site_moments_μB": {"Fe": [3.05, -3.05]}, "list_of_orders": [{"order": "the ground state's order (spins opposed in half of the Fe–Fe pairs at 2.76 Å, all at 3.90 Å and all at 5.61 Å)", "energy_meV_per_magnetic_atom": -294}, {"order": "spins opposed in half of the Fe–Fe pairs at 2.76 Å, all at 3.90 Å and half at 5.61 Å", "energy_meV_per_magnetic_atom": -292}, {"order": "spins opposed in half of the Fe–Fe pairs at 2.76 Å, all at 3.90 Å and none at 5.61 Å", "energy_meV_per_magnetic_atom": -291}, {"order": "spins opposed in half of the Fe–Fe pairs at 2.76 Å, 3/4 at 3.90 Å and all at 5.61 Å", "energy_meV_per_magnetic_atom": -269}, {"order": "spins opposed in all of the Fe–Fe pairs at 2.76 Å, none at 3.90 Å and all at 5.61 Å", "energy_meV_per_magnetic_atom": -83}, {"order": "parallel spins", "energy_meV_per_magnetic_atom": 0}]}, "structure": {"origin_choice": 2, "cell": {"a": 3.91, "c": 5.496}, "sites": [["Fe", "2a", 0.75, 0.25, 0], ["Se", "2c", 0.25, 0.25, 0.2609]], "relaxed_in": "r²SCAN+rVV10", "starting_structure": "a measured one from the Crystallography Open Database"}, "measured": ["Measurements find no magnetic order (in the orthorhombic phase below about 87 K; quoted by Jiao et al., Scientific Reports, 2017)."], "ground_state": {"method": "r²SCAN+rVV10", "program": "dft", "energy_above_hull_meV_per_atom": 0}, "notes_on_the_results": {"notes": ["By their coarse meshes of k-points, the list's energies can be several meV off.", "Its volume ends 7% larger than in the measured structure from which it began, which is beyond the usual error.", "Only estimates put some other structures of this formula higher, so one may still be lower. They rest partly on a stored DFT result in the DFT code's r²SCAN, shifted by a fit to the scale of the DFT code's r²SCAN+rVV10, and partly on structures that a learned potential relaxed, and DFT didn't.", "Spins are opposed in half of the Fe–Fe pairs at 2.76 Å and in all at 3.91 Å. The spins form alternating (111) layers, 2.5 Å apart.", "This is the lowest state found from 13 collinear starts. The list's distances and energies, per Fe, are from rougher runs with fewer k-points, on the structure relaxed from parallel spins. With the two compared states relaxed and with the full k-points, this state lies 339 meV per Fe below parallel spins. The list leaves out further states, from −268 up. In the list, the state at 0 is a metal.", "In its magnetic order, a distortion strains the crystal by up to 2.6%, which is averaged out in the structure that is given."]}}